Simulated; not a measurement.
{"formula": "C11H10ClCuN3O2", "space_group": "P-1", "property": "band gap and magnetic moments under pressure", "method": {"name": "r²SCAN+rVV10, from cells of slightly less and more volume with the shape and atoms relaxed, at 0 K", "program": "dft", "known_error": "In our tests of r²SCAN on nine mostly stiff crystals without moments, the gap's dE/d ln V was on average 1.0 eV from the measured one and its dE/dP 7 meV per GPa, though a soft crystal's error per GPa can be many times that, and those tests say nothing of a magnet's slopes."}, "notes": ["Its molecules, chains or layers are only weakly bound to one another, so the modulus, and any slope per GPa, is rough.", "The remaining notes are on the crystal's structure and ground state.", "r²SCAN binds monovalent Cu in oxides too weakly against divalent Cu and the metal, by about 0.1 eV for each Cu atom in our test against measurement. So it makes Cu₂O unstable against CuO and Cu, though the real one is stable. r²SCAN binds monovalent Cu in halides too weakly against divalent Cu and the metal, by 0.3 to 0.5 eV for each Cu atom in our tests against measurement. So it makes the real CuCl, CuBr and CuI unstable, and halides with less Cu too stable.", "Without a U, the gap in r²SCAN+rVV10 of a compound with moments on an open d shell can be several times too narrow.", "r²SCAN+rVV10 can choose the wrong magnetic order, or give one to a crystal that really has none."], "caution": "Some of these results are doubtful; see the notes after them.", "structure": {"cell": {"a": 6.991, "b": 8.94, "c": 9.655, "alpha": 72.07, "beta": 82.18, "gamma": 74.12}, "sites": [["Cu", "2i", 0.1464, 0.1932, 0.2803], ["C", "2i", 0.0105, 0.2875, 0.538], ["C", "2i", 0.0132, 0.7147, 0.3178], ["C", "2i", 0.0825, 0.1451, 0.7845], ["C", "2i", 0.0936, 0.6385, 0.8917], ["C", "2i", 0.1979, 0.0161, 0.7384], ["C", "2i", 0.2165, 0.0274, 0.5889], ["C", "2i", 0.356, 0.9343, 0.1653], ["C", "2i", 0.3766, 0.8639, 0.4157], ["C", "2i", 0.4595, 0.3303, 0.7143], ["C", "2i", 0.4692, 0.7849, 0.1569], ["C", "2i", 0.4949, 0.709, 0.4151], ["O", "2i", 0.0445, 0.2513, 0.075], ["O", "2i", 0.1016, 0.6223, 0.7652], ["N", "2i", 0.1228, 0.1614, 0.4908], ["N", "2i", 0.3093, 0.9748, 0.2919], ["N", "2i", 0.3346, 0.8963, 0.5479], ["H", "2i", 0.0609, 0.6085, 0.5467], ["H", "2i", 0.0658, 0.1404, 0.8988], ["H", "2i", 0.1056, 0.6108, 0.2853], ["H", "2i", 0.2038, 0.5584, 0.9704], ["H", "2i", 0.277, 0.9056, 0.8132], ["H", "2i", 0.2974, 0.0294, 0.0698], ["H", "2i", 0.3678, 0.4485, 0.7175], ["H", "2i", 0.4065, 0.805, 0.6326], ["H", "2i", 0.4516, 0.375, 0.4821], ["H", "2i", 0.5016, 0.7573, 0.0531], ["Cl", "2i", 0.3958, 0.3556, 0.2021]], "relaxed_in": "r²SCAN+rVV10", "starting_structure": "a measured one from the Crystallography Open Database"}, "values": {"gap_slope_with_pressure_meV_per_GPa": 18.4, "gap_slope_with_log_volume_eV": -0.27, "least_direct_gap_slope_with_log_volume_eV": -0.24, "log_moment_slope_with_log_volume": null, "hydrostatic_bulk_modulus_GPa": 14.9}, "ground_state": {"method": "r²SCAN+rVV10", "program": "dft", "energy_above_hull_meV_per_atom": 224, "band_gap_eV": 1.34, "magnetic_order": "ferromagnetic", "kind_of_order_is_decided_in_this_method": false}, "notes_on_the_results": {"notes": ["With 2% less and more volume (steps of 0.02 in ln V), and the shape and atoms relaxed, in the same magnetic order, the pressure changes by +0.33 and −0.27 GPa, which is a bulk modulus of 14.9 GPa. Each 1% of volume changes a by 0.43%, b by 0.24% and c by 0.27%, and the angles too.", "The r²SCAN+rVV10 gap changes by +6 meV when squeezed and by −5 meV when stretched, so dE/d ln V is −0.27 eV and dE/dP is 18.4 meV per GPa.", "The least direct gap changes by +5 meV when squeezed and by −5 meV when stretched, so its dE/d ln V is −0.24 eV and its dE/dP is 15.9 meV per GPa.", "The moments are too weak for a slope, at 0.042 μB per atom. From the squeezed cell to the stretched one, the integral of the spin density's size is 0.042, 0.042 and 0.042 μB per atom.", "A slope of under 1 eV in the volume is within the method's error, so even its sign is unsure.", "The remaining notes are on the crystal's structure and ground state.", "Its volume ends 7% smaller than in the measured structure from which it began. The calculation leaves out thermal and zero-point expansion.", "The magnetic order is undecided, since the lowest states are too close to rank with confidence.", "The gap depends on the order: in r²SCAN+rVV10 and on the same k-points, another state, with opposed spins and no net moment, has a gap that is 0.07 eV wider."]}, "run_times": {"this_property": ["r²SCAN+rVV10 relaxation in a fixed cell, 11 runs (56 atoms, 80 k-points, spin-polarised): from 57 s (4 steps) to 6.6 min (8 steps) on 16 vCPUs, summing to 33 min.", "r²SCAN+rVV10 single point with band energies, 3 runs (56 atoms, 80 k-points, spin-polarised): from 40 s (bands at 81 k-points) to 48 s (bands at 67 k-points) on 16 vCPUs (AMD EPYC), summing to 2.1 min.", "Together these used 9.4 vCPU-hours."]}}